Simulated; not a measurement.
{"formula": "YSc2Mg", "space_group": "I4/mmm", "property": "Bader charges", "method": {"name": "r²SCAN, with Bader's analysis of the density", "program": "our DFT code", "known_error": "In our tests on over 100 crystals, our DFT code's and VASP's mean charges of an element differed by 0.01 e in the median, and by about 0.3 e at most, in perchlorates, where our DFT code's match a calculation with all the electrons."}, "notes": ["A Bader charge is not an oxidation state: in a salt it's usually smaller, and in an alloy it also counts how the atoms share the space.", "Our own script averages the atoms' charges, and gives any maximum of the density on a bond between two like atoms of a non-metal or metalloid to those atoms.", "Electrons between the atoms, as in an electride, count as an atom's unless the density has a maximum there.", "The remaining notes are on the crystal's structure and ground state.", "r²SCAN can give a metal moments that are too large, or that the real one lacks, and can choose the wrong order."], "caution": "Some of these results are doubtful; see the notes after them.", "values": {"mean_charges_e": {"Y": null, "Sc": null, "Mg": -0.72}, "mean_basin_volumes_Å3": {"Y": 24.5, "Sc": 23.9, "Mg": 29.2}, "electrons_outside_the_atoms_per_formula_unit": null}, "structure": {"cell": {"a": 4.933, "c": 17.363}, "sites": [["Y", "4e", 0, 0, 0.127], ["Sc", "4c", 0, 0.5, 0], ["Sc", "4e", 0, 0, 0.376], ["Mg", "4d", 0, 0.5, 0.25]], "relaxed_in": "r²SCAN", "starting_structure": "a calculated one from the Alexandria database"}, "ground_state": {"method": "r²SCAN", "program": "our DFT code", "energy_above_hull_meV_per_atom": 58, "magnetic_order": "antiferromagnetic"}, "notes_on_the_results": {"notes": ["The density has maxima away from the nuclei, whose 0.47 electrons per formula unit belong to no atom.", "Some are so faint that a small change of the density could remove them. Y has +0.71 e with them and about +0.59 without and Sc has +0.24 e with them and about +0.06 without, so these charges are not settled.", "The basins leave out 4% of the cell, where the density is under 0.001 electrons per bohr³ or belongs to no atom."]}, "run_times": {"this_property": ["Our DFT code, r²SCAN single point with Bader charges (16 atoms, 196 k-points, spin-polarised): 55 s on 16 vCPUs (Intel Xeon)."]}}